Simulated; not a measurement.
{"series": "XPS shifts: single H atoms in oxygen vacancies in amorphous In₂O₃", "what_changes": "the site", "about": "These values are gathered from the members' own records, and the series may have further members that aren't given here. A pair of members is compared in the methods that have both. The methods disagree on it if two put it in opposite orders, each by more than any stated margin, and it's otherwise too close to tell if one is within that margin. Signs are counted likewise. A percentage is null where the mean size is within the margin. Agreement between methods doesn't show that they're right.", "quantities": [{"quantity": "the change from the perfect film in the mean initial-state shift of the O within 4 Å of the defect at charge −1 (with two electrons trapped on metals), in eV", "methods_and_checks": ["Plane-wave PAW DFT in VASP 6.6.1, with the potentials In_d, Ga_d_GW, Zn, O and H, at 450 eV, in a periodic amorphous cell of about 72 metal atoms, made self-consistent at the one k-point (¼, ¼, ¼). Each run begins with a rough one in PBEsol, which in a charged cell gives a BRMIX warning, as it starts from neutral atoms. Every run is a single point at a structure that r²SCAN relaxed in our DFT code, in a cell that a learned potential had quenched. A defect's structure is a minimum from a search about one site. It needn't be the lowest there, nor its charge the stable one. The cell has one defect for about 100 O, and a uniform background cancels any charge. Its O are matched to the perfect film's by the least movement, which also names any vacant site, and a distance from the defect is from the nearest of that site and its H. r²SCAN and LAK are meta-GGAs, and HSE06 is a screened hybrid. A shift is a core electron's binding energy, as XPS sees it, less its element's mean in the perfect cell. An initial-state shift has no hole, and is that of the depth of r²SCAN's 1s level, for the metals too. A shift with the hole comes from the cost in total energy of taking an electron from one atom's O 1s, In 3d, Ga 2p or Zn 2p shell and out of the cell, while the valence electrons relax, without spin, and the atoms and the other core electrons are held. That cost less the 1s level's depth is set against its mean over eight O, or two atoms of that metal, drawn at random from the perfect cell, and the difference is added to the initial-state shift. A defect's cell is aligned with the perfect one on the levels of the half of the atoms that lie furthest from the defect. The atoms described are any hydroxyl's O, the nearest metal to any H on metal and, where electrons are trapped, the nearby metal or pair of metals whose spheres gain most s electrons in r²SCAN. Beside an H, those must also match the metals that hold the electrons in our DFT code. If that leaves no O or no metal, the most changed one is added, which is that within 4 Å whose 1s level the defect moves most, up or down. In, Ga and Zn count as bonded to O within 2.65, 2.35 and 2.5 Å, and to H within 2.45, 2.2 and 2.25, and H to O within 1.3. An initial-state shift can have the wrong sign beside a defect: in our first 450 or so defects, r²SCAN's hole added 0.4 to 1.0 eV at a hydroxyl, and took 0.3 to 1.0 eV from a metal with trapped electrons, 0.2 ± 0.1 from a hydride's metal and 0.1 ± 0.2 from an O beside a vacancy. Beside a charged defect that was alone, with no free carriers, the shifts would be roughly 0.2 eV higher for each positive charge and lower for each negative one, which can be 100% of them, and that isn't added. The few drawn atoms leave the zero of the shifts with a hole unsure by about 0.04 eV, or 8% of a shift of 0.5 eV. In five defects' cells, a cutoff of 600 eV or four k-points moved r²SCAN's shifts by at most 0.01 eV, or 2% of their mean size. Between gases, such shifts were within about 5% of those of PySCF with all electrons, though each metal had only two or three gases. No larger cell was tried, and no second code has repeated a film. Against hydroxyls' measured O 1s shifts in eight crystalline hydroxides and oxyhydroxides, r²SCAN's were 14% (0.16 eV) off on average, mostly too small, which passes our bar of 25%. LAK's and HSE06's were 12% off. In amorphous InGaZnO₄, ZnGa₂O₄ and ZnAl₂O₄, seven separations of O 1s from a metal's line, less the same in that metal's own oxide, were 92% (0.23 eV) off in r²SCAN, which misses that bar, though the sources themselves scatter by 0.1 to 0.3 eV. The shifts of metal–metal bonds in GaSe and InSe had the right sign and were 33% too small, but are too few for a test. No shift at a vacancy or a hydride was checked."], "members": [{"member": "cell 1, site 115", "note": "Its form is shallow in r²SCAN, and may ionise in a larger cell. Its form is of a sort that in HSE06 is almost never as stable as charge +1, except in Ga-rich films with no In. Its form relaxes to another structure in HSE06.", "r²SCAN": -0.06}, {"member": "cell 1, site 159", "note": "Its form lies over another that a wider search found at its site. Its form is of a sort that in HSE06 is almost never as stable as charge +1, except in Ga-rich films with no In.", "r²SCAN": -0.07}, {"member": "cell 1, site 159, from a later search", "note": "Its form is shallow in r²SCAN, and may ionise in a larger cell. Its form is of a sort that in HSE06 is almost never as stable as charge +1, except in Ga-rich films with no In.", "r²SCAN": 0.0}, {"member": "cell 2, site 110", "note": "Its form is shallow in r²SCAN, and may ionise in a larger cell. Its form is of a sort that in HSE06 is almost never as stable as charge +1, except in Ga-rich films with no In.", "r²SCAN": -0.07}, {"member": "cell 2, site 78", "note": "Its form is shallow in r²SCAN, and may ionise in a larger cell. Its form is of a sort that in HSE06 is almost never as stable as charge +1, except in Ga-rich films with no In.", "r²SCAN": 0.0}, {"member": "cell 3, site 165", "note": "Its form is shallow in r²SCAN, and may ionise in a larger cell. Its form leaves a lasting rearrangement of the film. Its form is of a sort that in HSE06 is almost never as stable as charge +1, except in Ga-rich films with no In.", "r²SCAN": -0.1}, {"member": "cell 5, site 125", "note": "Its form is shallow in r²SCAN, and may ionise in a larger cell. Its form leaves a lasting rearrangement of the film. Its form is of a sort that in HSE06 is almost never as stable as charge +1, except in Ga-rich films with no In.", "r²SCAN": 0.03}, {"member": "cell 6, site 162", "note": "Its form is shallow in r²SCAN, and may ionise in a larger cell. Its form lies over another that a wider search found at its site. Its form is of a sort that in HSE06 is almost never as stable as charge +1, except in Ga-rich films with no In.", "r²SCAN": -0.03}, {"member": "cell 7, site 91", "note": "Its form is shallow in r²SCAN, and may ionise in a larger cell. Its form lies over another that a wider search found at its site. Its form is of a sort that in HSE06 is almost never as stable as charge +1, except in Ga-rich films with no In.", "r²SCAN": 0.01}]}, {"quantity": "the change from the perfect film in the number of the cell's O with an initial-state shift of over +0.8 eV at charge −1 (with two electrons trapped on metals)", "methods_and_checks": ["Plane-wave PAW DFT in VASP 6.6.1, with the potentials In_d, Ga_d_GW, Zn, O and H, at 450 eV, in a periodic amorphous cell of about 72 metal atoms, made self-consistent at the one k-point (¼, ¼, ¼). Each run begins with a rough one in PBEsol, which in a charged cell gives a BRMIX warning, as it starts from neutral atoms. Every run is a single point at a structure that r²SCAN relaxed in our DFT code, in a cell that a learned potential had quenched. A defect's structure is a minimum from a search about one site. It needn't be the lowest there, nor its charge the stable one. The cell has one defect for about 100 O, and a uniform background cancels any charge. Its O are matched to the perfect film's by the least movement, which also names any vacant site, and a distance from the defect is from the nearest of that site and its H. r²SCAN and LAK are meta-GGAs, and HSE06 is a screened hybrid. A shift is a core electron's binding energy, as XPS sees it, less its element's mean in the perfect cell. An initial-state shift has no hole, and is that of the depth of r²SCAN's 1s level, for the metals too. A shift with the hole comes from the cost in total energy of taking an electron from one atom's O 1s, In 3d, Ga 2p or Zn 2p shell and out of the cell, while the valence electrons relax, without spin, and the atoms and the other core electrons are held. That cost less the 1s level's depth is set against its mean over eight O, or two atoms of that metal, drawn at random from the perfect cell, and the difference is added to the initial-state shift. A defect's cell is aligned with the perfect one on the levels of the half of the atoms that lie furthest from the defect. The atoms described are any hydroxyl's O, the nearest metal to any H on metal and, where electrons are trapped, the nearby metal or pair of metals whose spheres gain most s electrons in r²SCAN. Beside an H, those must also match the metals that hold the electrons in our DFT code. If that leaves no O or no metal, the most changed one is added, which is that within 4 Å whose 1s level the defect moves most, up or down. In, Ga and Zn count as bonded to O within 2.65, 2.35 and 2.5 Å, and to H within 2.45, 2.2 and 2.25, and H to O within 1.3. An initial-state shift can have the wrong sign beside a defect: in our first 450 or so defects, r²SCAN's hole added 0.4 to 1.0 eV at a hydroxyl, and took 0.3 to 1.0 eV from a metal with trapped electrons, 0.2 ± 0.1 from a hydride's metal and 0.1 ± 0.2 from an O beside a vacancy. Beside a charged defect that was alone, with no free carriers, the shifts would be roughly 0.2 eV higher for each positive charge and lower for each negative one, which can be 100% of them, and that isn't added. The few drawn atoms leave the zero of the shifts with a hole unsure by about 0.04 eV, or 8% of a shift of 0.5 eV. In five defects' cells, a cutoff of 600 eV or four k-points moved r²SCAN's shifts by at most 0.01 eV, or 2% of their mean size. Between gases, such shifts were within about 5% of those of PySCF with all electrons, though each metal had only two or three gases. No larger cell was tried, and no second code has repeated a film. Against hydroxyls' measured O 1s shifts in eight crystalline hydroxides and oxyhydroxides, r²SCAN's were 14% (0.16 eV) off on average, mostly too small, which passes our bar of 25%. LAK's and HSE06's were 12% off. In amorphous InGaZnO₄, ZnGa₂O₄ and ZnAl₂O₄, seven separations of O 1s from a metal's line, less the same in that metal's own oxide, were 92% (0.23 eV) off in r²SCAN, which misses that bar, though the sources themselves scatter by 0.1 to 0.3 eV. The shifts of metal–metal bonds in GaSe and InSe had the right sign and were 33% too small, but are too few for a test. No shift at a vacancy or a hydride was checked."], "members": [{"member": "cell 1, site 115", "note": "Its form is shallow in r²SCAN, and may ionise in a larger cell. Its form is of a sort that in HSE06 is almost never as stable as charge +1, except in Ga-rich films with no In. Its form relaxes to another structure in HSE06.", "r²SCAN": 0.0}, {"member": "cell 1, site 159", "note": "Its form lies over another that a wider search found at its site. Its form is of a sort that in HSE06 is almost never as stable as charge +1, except in Ga-rich films with no In.", "r²SCAN": 0.0}, {"member": "cell 1, site 159, from a later search", "note": "Its form is shallow in r²SCAN, and may ionise in a larger cell. Its form is of a sort that in HSE06 is almost never as stable as charge +1, except in Ga-rich films with no In.", "r²SCAN": 0.0}, {"member": "cell 2, site 110", "note": "Its form is shallow in r²SCAN, and may ionise in a larger cell. Its form is of a sort that in HSE06 is almost never as stable as charge +1, except in Ga-rich films with no In.", "r²SCAN": -1.0}, {"member": "cell 2, site 78", "note": "Its form is shallow in r²SCAN, and may ionise in a larger cell. Its form is of a sort that in HSE06 is almost never as stable as charge +1, except in Ga-rich films with no In.", "r²SCAN": -1.0}, {"member": "cell 3, site 165", "note": "Its form is shallow in r²SCAN, and may ionise in a larger cell. Its form leaves a lasting rearrangement of the film. Its form is of a sort that in HSE06 is almost never as stable as charge +1, except in Ga-rich films with no In.", "r²SCAN": 1.0}, {"member": "cell 5, site 125", "note": "Its form is shallow in r²SCAN, and may ionise in a larger cell. Its form leaves a lasting rearrangement of the film. Its form is of a sort that in HSE06 is almost never as stable as charge +1, except in Ga-rich films with no In.", "r²SCAN": 0.0}, {"member": "cell 6, site 162", "note": "Its form is shallow in r²SCAN, and may ionise in a larger cell. Its form lies over another that a wider search found at its site. Its form is of a sort that in HSE06 is almost never as stable as charge +1, except in Ga-rich films with no In.", "r²SCAN": 0.0}, {"member": "cell 7, site 91", "note": "Its form is shallow in r²SCAN, and may ionise in a larger cell. Its form lies over another that a wider search found at its site. Its form is of a sort that in HSE06 is almost never as stable as charge +1, except in Ga-rich films with no In.", "r²SCAN": -1.0}]}, {"quantity": "the change from the perfect film in the mean initial-state shift of the O within 4 Å of the defect at charge +1, in eV", "methods_and_checks": ["Plane-wave PAW DFT in VASP 6.6.1, with the potentials In_d, Ga_d_GW, Zn, O and H, at 450 eV, in a periodic amorphous cell of about 72 metal atoms, made self-consistent at the one k-point (¼, ¼, ¼). Each run begins with a rough one in PBEsol, which in a charged cell gives a BRMIX warning, as it starts from neutral atoms. Every run is a single point at a structure that r²SCAN relaxed in our DFT code, in a cell that a learned potential had quenched. A defect's structure is a minimum from a search about one site. It needn't be the lowest there, nor its charge the stable one. The cell has one defect for about 100 O, and a uniform background cancels any charge. Its O are matched to the perfect film's by the least movement, which also names any vacant site, and a distance from the defect is from the nearest of that site and its H. r²SCAN and LAK are meta-GGAs, and HSE06 is a screened hybrid. A shift is a core electron's binding energy, as XPS sees it, less its element's mean in the perfect cell. An initial-state shift has no hole, and is that of the depth of r²SCAN's 1s level, for the metals too. A shift with the hole comes from the cost in total energy of taking an electron from one atom's O 1s, In 3d, Ga 2p or Zn 2p shell and out of the cell, while the valence electrons relax, without spin, and the atoms and the other core electrons are held. That cost less the 1s level's depth is set against its mean over eight O, or two atoms of that metal, drawn at random from the perfect cell, and the difference is added to the initial-state shift. A defect's cell is aligned with the perfect one on the levels of the half of the atoms that lie furthest from the defect. The atoms described are any hydroxyl's O, the nearest metal to any H on metal and, where electrons are trapped, the nearby metal or pair of metals whose spheres gain most s electrons in r²SCAN. Beside an H, those must also match the metals that hold the electrons in our DFT code. If that leaves no O or no metal, the most changed one is added, which is that within 4 Å whose 1s level the defect moves most, up or down. In, Ga and Zn count as bonded to O within 2.65, 2.35 and 2.5 Å, and to H within 2.45, 2.2 and 2.25, and H to O within 1.3. An initial-state shift can have the wrong sign beside a defect: in our first 450 or so defects, r²SCAN's hole added 0.4 to 1.0 eV at a hydroxyl, and took 0.3 to 1.0 eV from a metal with trapped electrons, 0.2 ± 0.1 from a hydride's metal and 0.1 ± 0.2 from an O beside a vacancy. Beside a charged defect that was alone, with no free carriers, the shifts would be roughly 0.2 eV higher for each positive charge and lower for each negative one, which can be 100% of them, and that isn't added. The few drawn atoms leave the zero of the shifts with a hole unsure by about 0.04 eV, or 8% of a shift of 0.5 eV. In five defects' cells, a cutoff of 600 eV or four k-points moved r²SCAN's shifts by at most 0.01 eV, or 2% of their mean size. Between gases, such shifts were within about 5% of those of PySCF with all electrons, though each metal had only two or three gases. No larger cell was tried, and no second code has repeated a film. Against hydroxyls' measured O 1s shifts in eight crystalline hydroxides and oxyhydroxides, r²SCAN's were 14% (0.16 eV) off on average, mostly too small, which passes our bar of 25%. LAK's and HSE06's were 12% off. In amorphous InGaZnO₄, ZnGa₂O₄ and ZnAl₂O₄, seven separations of O 1s from a metal's line, less the same in that metal's own oxide, were 92% (0.23 eV) off in r²SCAN, which misses that bar, though the sources themselves scatter by 0.1 to 0.3 eV. The shifts of metal–metal bonds in GaSe and InSe had the right sign and were 33% too small, but are too few for a test. No shift at a vacancy or a hydride was checked."], "members": [{"member": "cell 1, site 115", "note": "Its form leaves a lasting rearrangement of the film.", "r²SCAN": 0.05}, {"member": "cell 1, site 159", "r²SCAN": 0.17}, {"member": "cell 1, site 163", "r²SCAN": 0.19}, {"member": "cell 2, site 110", "r²SCAN": 0.06}, {"member": "cell 2, site 152", "r²SCAN": 0.07}, {"member": "cell 2, site 78", "r²SCAN": 0.03}, {"member": "cell 3, site 100", "r²SCAN": 0.14}, {"member": "cell 3, site 153", "note": "Its form leaves a lasting rearrangement of the film.", "r²SCAN": -0.09}, {"member": "cell 3, site 165", "note": "Its form leaves a lasting rearrangement of the film.", "r²SCAN": -0.03}, {"member": "cell 4, site 116", "note": "Its form leaves a lasting rearrangement of the film. Its form lies over another that a wider search found at its site.", "r²SCAN": 0.13}, {"member": "cell 4, site 143", "r²SCAN": 0.09}, {"member": "cell 4, site 148", "r²SCAN": 0.14}, {"member": "cell 5, site 125", "r²SCAN": 0.15}, {"member": "cell 5, site 153", "r²SCAN": 0.09}, {"member": "cell 5, site 174", "r²SCAN": 0.1}, {"member": "cell 6, site 162", "r²SCAN": 0.11}, {"member": "cell 6, site 176", "r²SCAN": 0.08}, {"member": "cell 6, site 78", "r²SCAN": 0.09}, {"member": "cell 7, site 129", "r²SCAN": 0.17}, {"member": "cell 7, site 78", "r²SCAN": 0.19}, {"member": "cell 7, site 91", "r²SCAN": 0.04}]}, {"quantity": "the change from the perfect film in the number of the cell's O with an initial-state shift of over +0.8 eV at charge +1", "methods_and_checks": ["Plane-wave PAW DFT in VASP 6.6.1, with the potentials In_d, Ga_d_GW, Zn, O and H, at 450 eV, in a periodic amorphous cell of about 72 metal atoms, made self-consistent at the one k-point (¼, ¼, ¼). Each run begins with a rough one in PBEsol, which in a charged cell gives a BRMIX warning, as it starts from neutral atoms. Every run is a single point at a structure that r²SCAN relaxed in our DFT code, in a cell that a learned potential had quenched. A defect's structure is a minimum from a search about one site. It needn't be the lowest there, nor its charge the stable one. The cell has one defect for about 100 O, and a uniform background cancels any charge. Its O are matched to the perfect film's by the least movement, which also names any vacant site, and a distance from the defect is from the nearest of that site and its H. r²SCAN and LAK are meta-GGAs, and HSE06 is a screened hybrid. A shift is a core electron's binding energy, as XPS sees it, less its element's mean in the perfect cell. An initial-state shift has no hole, and is that of the depth of r²SCAN's 1s level, for the metals too. A shift with the hole comes from the cost in total energy of taking an electron from one atom's O 1s, In 3d, Ga 2p or Zn 2p shell and out of the cell, while the valence electrons relax, without spin, and the atoms and the other core electrons are held. That cost less the 1s level's depth is set against its mean over eight O, or two atoms of that metal, drawn at random from the perfect cell, and the difference is added to the initial-state shift. A defect's cell is aligned with the perfect one on the levels of the half of the atoms that lie furthest from the defect. The atoms described are any hydroxyl's O, the nearest metal to any H on metal and, where electrons are trapped, the nearby metal or pair of metals whose spheres gain most s electrons in r²SCAN. Beside an H, those must also match the metals that hold the electrons in our DFT code. If that leaves no O or no metal, the most changed one is added, which is that within 4 Å whose 1s level the defect moves most, up or down. In, Ga and Zn count as bonded to O within 2.65, 2.35 and 2.5 Å, and to H within 2.45, 2.2 and 2.25, and H to O within 1.3. An initial-state shift can have the wrong sign beside a defect: in our first 450 or so defects, r²SCAN's hole added 0.4 to 1.0 eV at a hydroxyl, and took 0.3 to 1.0 eV from a metal with trapped electrons, 0.2 ± 0.1 from a hydride's metal and 0.1 ± 0.2 from an O beside a vacancy. Beside a charged defect that was alone, with no free carriers, the shifts would be roughly 0.2 eV higher for each positive charge and lower for each negative one, which can be 100% of them, and that isn't added. The few drawn atoms leave the zero of the shifts with a hole unsure by about 0.04 eV, or 8% of a shift of 0.5 eV. In five defects' cells, a cutoff of 600 eV or four k-points moved r²SCAN's shifts by at most 0.01 eV, or 2% of their mean size. Between gases, such shifts were within about 5% of those of PySCF with all electrons, though each metal had only two or three gases. No larger cell was tried, and no second code has repeated a film. Against hydroxyls' measured O 1s shifts in eight crystalline hydroxides and oxyhydroxides, r²SCAN's were 14% (0.16 eV) off on average, mostly too small, which passes our bar of 25%. LAK's and HSE06's were 12% off. In amorphous InGaZnO₄, ZnGa₂O₄ and ZnAl₂O₄, seven separations of O 1s from a metal's line, less the same in that metal's own oxide, were 92% (0.23 eV) off in r²SCAN, which misses that bar, though the sources themselves scatter by 0.1 to 0.3 eV. The shifts of metal–metal bonds in GaSe and InSe had the right sign and were 33% too small, but are too few for a test. No shift at a vacancy or a hydride was checked."], "members": [{"member": "cell 1, site 115", "note": "Its form leaves a lasting rearrangement of the film.", "r²SCAN": 0.0}, {"member": "cell 1, site 159", "r²SCAN": 1.0}, {"member": "cell 1, site 163", "r²SCAN": 1.0}, {"member": "cell 2, site 110", "r²SCAN": 1.0}, {"member": "cell 2, site 152", "r²SCAN": 1.0}, {"member": "cell 2, site 78", "r²SCAN": 1.0}, {"member": "cell 3, site 100", "r²SCAN": 0.0}, {"member": "cell 3, site 153", "note": "Its form leaves a lasting rearrangement of the film.", "r²SCAN": 0.0}, {"member": "cell 3, site 165", "note": "Its form leaves a lasting rearrangement of the film.", "r²SCAN": 1.0}, {"member": "cell 4, site 116", "note": "Its form leaves a lasting rearrangement of the film. Its form lies over another that a wider search found at its site.", "r²SCAN": 1.0}, {"member": "cell 4, site 143", "r²SCAN": 0.0}, {"member": "cell 4, site 148", "r²SCAN": 0.0}, {"member": "cell 5, site 125", "r²SCAN": 0.0}, {"member": "cell 5, site 153", "r²SCAN": 0.0}, {"member": "cell 5, site 174", "r²SCAN": 0.0}, {"member": "cell 6, site 162", "r²SCAN": 2.0}, {"member": "cell 6, site 176", "r²SCAN": 1.0}, {"member": "cell 6, site 78", "r²SCAN": 1.0}, {"member": "cell 7, site 129", "r²SCAN": 1.0}, {"member": "cell 7, site 78", "r²SCAN": -1.0}, {"member": "cell 7, site 91", "r²SCAN": -1.0}]}, {"quantity": "the In 3d shift of the nearest metal to an H on metal at charge −1 (with two electrons trapped on metals), with the hole, in eV", "methods_and_checks": ["Plane-wave PAW DFT in VASP 6.6.1, with the potentials In_d, Ga_d_GW, Zn, O and H, at 450 eV, in a periodic amorphous cell of about 72 metal atoms, made self-consistent at the one k-point (¼, ¼, ¼). Each run begins with a rough one in PBEsol, which in a charged cell gives a BRMIX warning, as it starts from neutral atoms. Every run is a single point at a structure that r²SCAN relaxed in our DFT code, in a cell that a learned potential had quenched. A defect's structure is a minimum from a search about one site. It needn't be the lowest there, nor its charge the stable one. The cell has one defect for about 100 O, and a uniform background cancels any charge. Its O are matched to the perfect film's by the least movement, which also names any vacant site, and a distance from the defect is from the nearest of that site and its H. r²SCAN and LAK are meta-GGAs, and HSE06 is a screened hybrid. A shift is a core electron's binding energy, as XPS sees it, less its element's mean in the perfect cell. An initial-state shift has no hole, and is that of the depth of r²SCAN's 1s level, for the metals too. A shift with the hole comes from the cost in total energy of taking an electron from one atom's O 1s, In 3d, Ga 2p or Zn 2p shell and out of the cell, while the valence electrons relax, without spin, and the atoms and the other core electrons are held. That cost less the 1s level's depth is set against its mean over eight O, or two atoms of that metal, drawn at random from the perfect cell, and the difference is added to the initial-state shift. A defect's cell is aligned with the perfect one on the levels of the half of the atoms that lie furthest from the defect. The atoms described are any hydroxyl's O, the nearest metal to any H on metal and, where electrons are trapped, the nearby metal or pair of metals whose spheres gain most s electrons in r²SCAN. Beside an H, those must also match the metals that hold the electrons in our DFT code. If that leaves no O or no metal, the most changed one is added, which is that within 4 Å whose 1s level the defect moves most, up or down. In, Ga and Zn count as bonded to O within 2.65, 2.35 and 2.5 Å, and to H within 2.45, 2.2 and 2.25, and H to O within 1.3. An initial-state shift can have the wrong sign beside a defect: in our first 450 or so defects, r²SCAN's hole added 0.4 to 1.0 eV at a hydroxyl, and took 0.3 to 1.0 eV from a metal with trapped electrons, 0.2 ± 0.1 from a hydride's metal and 0.1 ± 0.2 from an O beside a vacancy. Beside a charged defect that was alone, with no free carriers, the shifts would be roughly 0.2 eV higher for each positive charge and lower for each negative one, which can be 100% of them, and that isn't added. The few drawn atoms leave the zero of the shifts with a hole unsure by about 0.04 eV, or 8% of a shift of 0.5 eV. In five defects' cells, a cutoff of 600 eV or four k-points moved r²SCAN's shifts by at most 0.01 eV, or 2% of their mean size. Between gases, such shifts were within about 5% of those of PySCF with all electrons, though each metal had only two or three gases. No larger cell was tried, and no second code has repeated a film. Against hydroxyls' measured O 1s shifts in eight crystalline hydroxides and oxyhydroxides, r²SCAN's were 14% (0.16 eV) off on average, mostly too small, which passes our bar of 25%. LAK's and HSE06's were 12% off. In amorphous InGaZnO₄, ZnGa₂O₄ and ZnAl₂O₄, seven separations of O 1s from a metal's line, less the same in that metal's own oxide, were 92% (0.23 eV) off in r²SCAN, which misses that bar, though the sources themselves scatter by 0.1 to 0.3 eV. The shifts of metal–metal bonds in GaSe and InSe had the right sign and were 33% too small, but are too few for a test. No shift at a vacancy or a hydride was checked."], "members": [{"member": "cell 1, site 115, In 37 (5 O and 1 H)", "note": "Its form is shallow in r²SCAN, and may ionise in a larger cell. Its form is of a sort that in HSE06 is almost never as stable as charge +1, except in Ga-rich films with no In. Its form relaxes to another structure in HSE06.", "r²SCAN": -0.42, "LAK": -0.46, "HSE06": -0.44}, {"member": "cell 1, site 159, In 59 (5 O and 1 H)", "note": "Its form lies over another that a wider search found at its site. Its form is of a sort that in HSE06 is almost never as stable as charge +1, except in Ga-rich films with no In.", "r²SCAN": 0.16, "LAK": 0.17, "HSE06": 0.16}, {"member": "cell 1, site 159, from a later search, In 36 (4 O and 1 H)", "note": "Its form is shallow in r²SCAN, and may ionise in a larger cell. Its form is of a sort that in HSE06 is almost never as stable as charge +1, except in Ga-rich films with no In.", "r²SCAN": 0.04, "LAK": 0.02, "HSE06": 0.04}, {"member": "cell 2, site 110, In 15 (4 O and 1 H)", "note": "Its form is shallow in r²SCAN, and may ionise in a larger cell. Its form is of a sort that in HSE06 is almost never as stable as charge +1, except in Ga-rich films with no In.", "r²SCAN": -0.03, "LAK": -0.06, "HSE06": -0.05}, {"member": "cell 2, site 78, In 23 (6 O and 1 H)", "note": "Its form is shallow in r²SCAN, and may ionise in a larger cell. Its form is of a sort that in HSE06 is almost never as stable as charge +1, except in Ga-rich films with no In.", "r²SCAN": -0.03, "LAK": -0.02, "HSE06": -0.06}, {"member": "cell 3, site 165, In 43 (4 O and 1 H)", "note": "Its form is shallow in r²SCAN, and may ionise in a larger cell. Its form leaves a lasting rearrangement of the film. Its form is of a sort that in HSE06 is almost never as stable as charge +1, except in Ga-rich films with no In.", "r²SCAN": 0.21, "LAK": 0.2, "HSE06": 0.21}, {"member": "cell 5, site 125, In 0 (5 O and 1 H)", "note": "Its form is shallow in r²SCAN, and may ionise in a larger cell. Its form leaves a lasting rearrangement of the film. Its form is of a sort that in HSE06 is almost never as stable as charge +1, except in Ga-rich films with no In.", "r²SCAN": -0.26, "LAK": -0.3, "HSE06": -0.32}, {"member": "cell 6, site 162, In 6 (5 O and 1 H)", "note": "Its form is shallow in r²SCAN, and may ionise in a larger cell. Its form lies over another that a wider search found at its site. Its form is of a sort that in HSE06 is almost never as stable as charge +1, except in Ga-rich films with no In.", "r²SCAN": -0.25, "LAK": -0.27, "HSE06": -0.28}, {"member": "cell 7, site 91, In 10 (4 O and 1 H)", "note": "Its form is shallow in r²SCAN, and may ionise in a larger cell. Its form lies over another that a wider search found at its site. Its form is of a sort that in HSE06 is almost never as stable as charge +1, except in Ga-rich films with no In.", "r²SCAN": -0.06, "LAK": -0.07, "HSE06": -0.13}], "agreement": {"margin": 0.05, "all methods": {"on_each_member's_sign": {"agree": 6, "disagree": 0, "too_close_to_tell": 3}, "on_each_pair's_order": {"agree": 30, "disagree": 0, "too_close_to_tell": 6}}, "LAK against r²SCAN": {"on_each_member's_sign": {"agree": 6, "disagree": 0, "too_close_to_tell": 3}, "on_each_pair's_order": {"agree": 30, "disagree": 0, "too_close_to_tell": 6}, "mean_difference": -0.0167, "mean_absolute_difference_as_percent_of_the_mean_size": 13.0, "mean_absolute_difference_in_changes_between_members_as_percent_of_their_mean_size": 9.1}, "HSE06 against r²SCAN": {"on_each_member's_sign": {"agree": 6, "disagree": 0, "too_close_to_tell": 3}, "on_each_pair's_order": {"agree": 31, "disagree": 0, "too_close_to_tell": 5}, "mean_difference": -0.0256, "mean_absolute_difference_as_percent_of_the_mean_size": 15.8, "mean_absolute_difference_in_changes_between_members_as_percent_of_their_mean_size": 12.1}}}, {"quantity": "the In 3d shift of a metal with a share of the trapped electrons at charge −1 (with two electrons trapped on metals), with the hole, in eV", "methods_and_checks": ["Plane-wave PAW DFT in VASP 6.6.1, with the potentials In_d, Ga_d_GW, Zn, O and H, at 450 eV, in a periodic amorphous cell of about 72 metal atoms, made self-consistent at the one k-point (¼, ¼, ¼). Each run begins with a rough one in PBEsol, which in a charged cell gives a BRMIX warning, as it starts from neutral atoms. Every run is a single point at a structure that r²SCAN relaxed in our DFT code, in a cell that a learned potential had quenched. A defect's structure is a minimum from a search about one site. It needn't be the lowest there, nor its charge the stable one. The cell has one defect for about 100 O, and a uniform background cancels any charge. Its O are matched to the perfect film's by the least movement, which also names any vacant site, and a distance from the defect is from the nearest of that site and its H. r²SCAN and LAK are meta-GGAs, and HSE06 is a screened hybrid. A shift is a core electron's binding energy, as XPS sees it, less its element's mean in the perfect cell. An initial-state shift has no hole, and is that of the depth of r²SCAN's 1s level, for the metals too. A shift with the hole comes from the cost in total energy of taking an electron from one atom's O 1s, In 3d, Ga 2p or Zn 2p shell and out of the cell, while the valence electrons relax, without spin, and the atoms and the other core electrons are held. That cost less the 1s level's depth is set against its mean over eight O, or two atoms of that metal, drawn at random from the perfect cell, and the difference is added to the initial-state shift. A defect's cell is aligned with the perfect one on the levels of the half of the atoms that lie furthest from the defect. The atoms described are any hydroxyl's O, the nearest metal to any H on metal and, where electrons are trapped, the nearby metal or pair of metals whose spheres gain most s electrons in r²SCAN. Beside an H, those must also match the metals that hold the electrons in our DFT code. If that leaves no O or no metal, the most changed one is added, which is that within 4 Å whose 1s level the defect moves most, up or down. In, Ga and Zn count as bonded to O within 2.65, 2.35 and 2.5 Å, and to H within 2.45, 2.2 and 2.25, and H to O within 1.3. An initial-state shift can have the wrong sign beside a defect: in our first 450 or so defects, r²SCAN's hole added 0.4 to 1.0 eV at a hydroxyl, and took 0.3 to 1.0 eV from a metal with trapped electrons, 0.2 ± 0.1 from a hydride's metal and 0.1 ± 0.2 from an O beside a vacancy. Beside a charged defect that was alone, with no free carriers, the shifts would be roughly 0.2 eV higher for each positive charge and lower for each negative one, which can be 100% of them, and that isn't added. The few drawn atoms leave the zero of the shifts with a hole unsure by about 0.04 eV, or 8% of a shift of 0.5 eV. In five defects' cells, a cutoff of 600 eV or four k-points moved r²SCAN's shifts by at most 0.01 eV, or 2% of their mean size. Between gases, such shifts were within about 5% of those of PySCF with all electrons, though each metal had only two or three gases. No larger cell was tried, and no second code has repeated a film. Against hydroxyls' measured O 1s shifts in eight crystalline hydroxides and oxyhydroxides, r²SCAN's were 14% (0.16 eV) off on average, mostly too small, which passes our bar of 25%. LAK's and HSE06's were 12% off. In amorphous InGaZnO₄, ZnGa₂O₄ and ZnAl₂O₄, seven separations of O 1s from a metal's line, less the same in that metal's own oxide, were 92% (0.23 eV) off in r²SCAN, which misses that bar, though the sources themselves scatter by 0.1 to 0.3 eV. The shifts of metal–metal bonds in GaSe and InSe had the right sign and were 33% too small, but are too few for a test. No shift at a vacancy or a hydride was checked."], "members": [{"member": "cell 1, site 115, In 50 (3 O and 1 H)", "note": "Its form is shallow in r²SCAN, and may ionise in a larger cell. Its form is of a sort that in HSE06 is almost never as stable as charge +1, except in Ga-rich films with no In. Its form relaxes to another structure in HSE06.", "r²SCAN": -0.21, "LAK": -0.25, "HSE06": -0.21}, {"member": "cell 1, site 115, In 6 (4 O)", "note": "Its form is shallow in r²SCAN, and may ionise in a larger cell. Its form is of a sort that in HSE06 is almost never as stable as charge +1, except in Ga-rich films with no In. Its form relaxes to another structure in HSE06.", "r²SCAN": -0.15, "LAK": -0.15, "HSE06": -0.17}, {"member": "cell 1, site 159, In 16 (4 O)", "note": "Its form lies over another that a wider search found at its site. Its form is of a sort that in HSE06 is almost never as stable as charge +1, except in Ga-rich films with no In.", "r²SCAN": -0.37, "LAK": -0.42, "HSE06": -0.4}, {"member": "cell 1, site 159, In 2 (4 O)", "note": "Its form lies over another that a wider search found at its site. Its form is of a sort that in HSE06 is almost never as stable as charge +1, except in Ga-rich films with no In.", "r²SCAN": -0.07, "LAK": -0.1, "HSE06": -0.08}, {"member": "cell 1, site 159, from a later search, In 56 (5 O)", "note": "Its form is shallow in r²SCAN, and may ionise in a larger cell. Its form is of a sort that in HSE06 is almost never as stable as charge +1, except in Ga-rich films with no In.", "r²SCAN": -0.14, "LAK": -0.16, "HSE06": -0.16}, {"member": "cell 1, site 159, from a later search, In 59 (3 O)", "note": "Its form is shallow in r²SCAN, and may ionise in a larger cell. Its form is of a sort that in HSE06 is almost never as stable as charge +1, except in Ga-rich films with no In.", "r²SCAN": -0.33, "LAK": -0.33, "HSE06": -0.36}, {"member": "cell 2, site 110, In 51 (5 O)", "note": "Its form is shallow in r²SCAN, and may ionise in a larger cell. Its form is of a sort that in HSE06 is almost never as stable as charge +1, except in Ga-rich films with no In.", "r²SCAN": -0.32, "LAK": -0.3, "HSE06": -0.38}, {"member": "cell 2, site 110, In 54 (4 O)", "note": "Its form is shallow in r²SCAN, and may ionise in a larger cell. Its form is of a sort that in HSE06 is almost never as stable as charge +1, except in Ga-rich films with no In.", "r²SCAN": -0.44, "LAK": -0.48, "HSE06": -0.49}, {"member": "cell 2, site 78, In 2 (4 O)", "note": "Its form is shallow in r²SCAN, and may ionise in a larger cell. Its form is of a sort that in HSE06 is almost never as stable as charge +1, except in Ga-rich films with no In.", "r²SCAN": -0.5, "LAK": -0.49, "HSE06": -0.59}, {"member": "cell 2, site 78, In 28 (4 O)", "note": "Its form is shallow in r²SCAN, and may ionise in a larger cell. Its form is of a sort that in HSE06 is almost never as stable as charge +1, except in Ga-rich films with no In.", "r²SCAN": -0.21, "LAK": -0.25, "HSE06": -0.28}, {"member": "cell 3, site 165, In 18 (3 O)", "note": "Its form is shallow in r²SCAN, and may ionise in a larger cell. Its form leaves a lasting rearrangement of the film. Its form is of a sort that in HSE06 is almost never as stable as charge +1, except in Ga-rich films with no In.", "r²SCAN": -0.61, "LAK": -0.66, "HSE06": -0.68}, {"member": "cell 5, site 125, In 39 (5 O)", "note": "Its form is shallow in r²SCAN, and may ionise in a larger cell. Its form leaves a lasting rearrangement of the film. Its form is of a sort that in HSE06 is almost never as stable as charge +1, except in Ga-rich films with no In.", "r²SCAN": -0.66, "LAK": -0.73, "HSE06": -0.78}, {"member": "cell 5, site 125, In 61 (4 O)", "note": "Its form is shallow in r²SCAN, and may ionise in a larger cell. Its form leaves a lasting rearrangement of the film. Its form is of a sort that in HSE06 is almost never as stable as charge +1, except in Ga-rich films with no In.", "r²SCAN": -0.73, "LAK": -0.81, "HSE06": -0.84}, {"member": "cell 6, site 162, In 18 (5 O)", "note": "Its form is shallow in r²SCAN, and may ionise in a larger cell. Its form lies over another that a wider search found at its site. Its form is of a sort that in HSE06 is almost never as stable as charge +1, except in Ga-rich films with no In.", "r²SCAN": -0.1, "LAK": -0.13, "HSE06": -0.14}, {"member": "cell 6, site 162, In 53 (3 O)", "note": "Its form is shallow in r²SCAN, and may ionise in a larger cell. Its form lies over another that a wider search found at its site. Its form is of a sort that in HSE06 is almost never as stable as charge +1, except in Ga-rich films with no In.", "r²SCAN": -0.22, "LAK": -0.23, "HSE06": -0.24}, {"member": "cell 7, site 91, In 6 (5 O)", "note": "Its form is shallow in r²SCAN, and may ionise in a larger cell. Its form lies over another that a wider search found at its site. Its form is of a sort that in HSE06 is almost never as stable as charge +1, except in Ga-rich films with no In.", "r²SCAN": 0.1, "LAK": 0.11, "HSE06": 0.05}, {"member": "cell 7, site 91, In 9 (4 O)", "note": "Its form is shallow in r²SCAN, and may ionise in a larger cell. Its form lies over another that a wider search found at its site. Its form is of a sort that in HSE06 is almost never as stable as charge +1, except in Ga-rich films with no In.", "r²SCAN": -0.38, "LAK": -0.36, "HSE06": -0.44}], "agreement": {"margin": 0.05, "all methods": {"on_each_member's_sign": {"agree": 16, "disagree": 0, "too_close_to_tell": 1}, "on_each_pair's_order": {"agree": 116, "disagree": 0, "too_close_to_tell": 20}}, "LAK against r²SCAN": {"on_each_member's_sign": {"agree": 17, "disagree": 0}, "on_each_pair's_order": {"agree": 119, "disagree": 0, "too_close_to_tell": 17}, "mean_difference": -0.0235, "mean_absolute_difference_as_percent_of_the_mean_size": 9.4, "mean_absolute_difference_in_changes_between_members_as_percent_of_their_mean_size": 13.8}, "HSE06 against r²SCAN": {"on_each_member's_sign": {"agree": 16, "disagree": 0, "too_close_to_tell": 1}, "on_each_pair's_order": {"agree": 120, "disagree": 0, "too_close_to_tell": 16}, "mean_difference": -0.05, "mean_absolute_difference_as_percent_of_the_mean_size": 15.3, "mean_absolute_difference_in_changes_between_members_as_percent_of_their_mean_size": 15.2}}}, {"quantity": "the In 3d shift of the nearest metal to an H on metal at charge +1, with the hole, in eV", "methods_and_checks": ["Plane-wave PAW DFT in VASP 6.6.1, with the potentials In_d, Ga_d_GW, Zn, O and H, at 450 eV, in a periodic amorphous cell of about 72 metal atoms, made self-consistent at the one k-point (¼, ¼, ¼). Each run begins with a rough one in PBEsol, which in a charged cell gives a BRMIX warning, as it starts from neutral atoms. Every run is a single point at a structure that r²SCAN relaxed in our DFT code, in a cell that a learned potential had quenched. A defect's structure is a minimum from a search about one site. It needn't be the lowest there, nor its charge the stable one. The cell has one defect for about 100 O, and a uniform background cancels any charge. Its O are matched to the perfect film's by the least movement, which also names any vacant site, and a distance from the defect is from the nearest of that site and its H. r²SCAN and LAK are meta-GGAs, and HSE06 is a screened hybrid. A shift is a core electron's binding energy, as XPS sees it, less its element's mean in the perfect cell. An initial-state shift has no hole, and is that of the depth of r²SCAN's 1s level, for the metals too. A shift with the hole comes from the cost in total energy of taking an electron from one atom's O 1s, In 3d, Ga 2p or Zn 2p shell and out of the cell, while the valence electrons relax, without spin, and the atoms and the other core electrons are held. That cost less the 1s level's depth is set against its mean over eight O, or two atoms of that metal, drawn at random from the perfect cell, and the difference is added to the initial-state shift. A defect's cell is aligned with the perfect one on the levels of the half of the atoms that lie furthest from the defect. The atoms described are any hydroxyl's O, the nearest metal to any H on metal and, where electrons are trapped, the nearby metal or pair of metals whose spheres gain most s electrons in r²SCAN. Beside an H, those must also match the metals that hold the electrons in our DFT code. If that leaves no O or no metal, the most changed one is added, which is that within 4 Å whose 1s level the defect moves most, up or down. In, Ga and Zn count as bonded to O within 2.65, 2.35 and 2.5 Å, and to H within 2.45, 2.2 and 2.25, and H to O within 1.3. An initial-state shift can have the wrong sign beside a defect: in our first 450 or so defects, r²SCAN's hole added 0.4 to 1.0 eV at a hydroxyl, and took 0.3 to 1.0 eV from a metal with trapped electrons, 0.2 ± 0.1 from a hydride's metal and 0.1 ± 0.2 from an O beside a vacancy. Beside a charged defect that was alone, with no free carriers, the shifts would be roughly 0.2 eV higher for each positive charge and lower for each negative one, which can be 100% of them, and that isn't added. The few drawn atoms leave the zero of the shifts with a hole unsure by about 0.04 eV, or 8% of a shift of 0.5 eV. In five defects' cells, a cutoff of 600 eV or four k-points moved r²SCAN's shifts by at most 0.01 eV, or 2% of their mean size. Between gases, such shifts were within about 5% of those of PySCF with all electrons, though each metal had only two or three gases. No larger cell was tried, and no second code has repeated a film. Against hydroxyls' measured O 1s shifts in eight crystalline hydroxides and oxyhydroxides, r²SCAN's were 14% (0.16 eV) off on average, mostly too small, which passes our bar of 25%. LAK's and HSE06's were 12% off. In amorphous InGaZnO₄, ZnGa₂O₄ and ZnAl₂O₄, seven separations of O 1s from a metal's line, less the same in that metal's own oxide, were 92% (0.23 eV) off in r²SCAN, which misses that bar, though the sources themselves scatter by 0.1 to 0.3 eV. The shifts of metal–metal bonds in GaSe and InSe had the right sign and were 33% too small, but are too few for a test. No shift at a vacancy or a hydride was checked."], "members": [{"member": "cell 1, site 115, In 6 (5 O and 1 H)", "note": "Its form leaves a lasting rearrangement of the film.", "r²SCAN": 0.23, "LAK": 0.24, "HSE06": 0.24}, {"member": "cell 1, site 159, In 59 (5 O and 1 H)", "r²SCAN": 0.45, "LAK": 0.46, "HSE06": 0.45}, {"member": "cell 1, site 163, In 54 (5 O and 1 H)", "r²SCAN": 0.15, "LAK": 0.14, "HSE06": 0.15}, {"member": "cell 2, site 110, In 15 (4 O and 1 H)", "r²SCAN": 0.53, "LAK": 0.54, "HSE06": 0.58}, {"member": "cell 2, site 152, In 3 (5 O and 1 H)", "r²SCAN": 0.4, "LAK": 0.42, "HSE06": 0.41}, {"member": "cell 2, site 78, In 23 (5 O and 1 H)", "r²SCAN": -0.16, "LAK": -0.16, "HSE06": -0.18}, {"member": "cell 3, site 100, In 54 (4 O and 1 H)", "r²SCAN": 0.32, "LAK": 0.29, "HSE06": 0.33}, {"member": "cell 3, site 153, In 65 (4 O and 1 H)", "note": "Its form leaves a lasting rearrangement of the film.", "r²SCAN": 0.06, "LAK": 0.03, "HSE06": 0.03}, {"member": "cell 3, site 165, In 43 (4 O and 1 H)", "note": "Its form leaves a lasting rearrangement of the film.", "r²SCAN": 0.56, "LAK": 0.55, "HSE06": 0.59}, {"member": "cell 4, site 116, In 39 (4 O and 1 H)", "note": "Its form leaves a lasting rearrangement of the film. Its form lies over another that a wider search found at its site.", "r²SCAN": 0.01, "LAK": -0.02, "HSE06": 0.01}, {"member": "cell 4, site 143, In 29 (5 O and 1 H)", "r²SCAN": 0.13, "LAK": 0.12, "HSE06": 0.11}, {"member": "cell 4, site 148, In 36 (5 O and 1 H)", "r²SCAN": 0.04, "LAK": 0.04, "HSE06": 0.04}, {"member": "cell 5, site 125, In 39 (5 O and 1 H)", "r²SCAN": -0.01, "LAK": -0.02, "HSE06": 0.0}, {"member": "cell 5, site 153, In 63 (5 O and 1 H)", "r²SCAN": 0.08, "LAK": 0.08, "HSE06": 0.09}, {"member": "cell 5, site 174, In 60 (4 O and 1 H)", "r²SCAN": 0.06, "LAK": 0.03, "HSE06": 0.08}, {"member": "cell 6, site 162, In 53 (4 O and 1 H)", "r²SCAN": 0.65, "LAK": 0.64, "HSE06": 0.69}, {"member": "cell 6, site 176, In 48 (5 O and 1 H)", "r²SCAN": 0.1, "LAK": 0.11, "HSE06": 0.07}, {"member": "cell 6, site 78, In 58 (4 O and 1 H)", "r²SCAN": 0.29, "LAK": 0.29, "HSE06": 0.3}, {"member": "cell 7, site 129, In 11 (5 O and 1 H)", "r²SCAN": 0.3, "LAK": 0.34, "HSE06": 0.27}, {"member": "cell 7, site 78, In 68 (5 O and 1 H)", "r²SCAN": 0.11, "LAK": 0.13, "HSE06": 0.08}, {"member": "cell 7, site 91, In 37 (5 O and 1 H)", "r²SCAN": 0.13, "LAK": 0.14, "HSE06": 0.11}], "agreement": {"margin": 0.05, "all methods": {"on_each_member's_sign": {"agree": 16, "disagree": 0, "too_close_to_tell": 5}, "on_each_pair's_order": {"agree": 167, "disagree": 0, "too_close_to_tell": 43}}, "LAK against r²SCAN": {"on_each_member's_sign": {"agree": 16, "disagree": 0, "too_close_to_tell": 5}, "on_each_pair's_order": {"agree": 172, "disagree": 0, "too_close_to_tell": 38}, "mean_difference": -0.0019, "mean_absolute_difference_as_percent_of_the_mean_size": 6.3, "mean_absolute_difference_in_changes_between_members_as_percent_of_their_mean_size": 8.7}, "HSE06 against r²SCAN": {"on_each_member's_sign": {"agree": 17, "disagree": 0, "too_close_to_tell": 4}, "on_each_pair's_order": {"agree": 170, "disagree": 0, "too_close_to_tell": 40}, "mean_difference": 0.000952, "mean_absolute_difference_as_percent_of_the_mean_size": 8.0, "mean_absolute_difference_in_changes_between_members_as_percent_of_their_mean_size": 10.9}}}, {"quantity": "the O 1s shift of the most changed O within 4 Å at charge +1, with the hole, in eV", "methods_and_checks": ["Plane-wave PAW DFT in VASP 6.6.1, with the potentials In_d, Ga_d_GW, Zn, O and H, at 450 eV, in a periodic amorphous cell of about 72 metal atoms, made self-consistent at the one k-point (¼, ¼, ¼). Each run begins with a rough one in PBEsol, which in a charged cell gives a BRMIX warning, as it starts from neutral atoms. Every run is a single point at a structure that r²SCAN relaxed in our DFT code, in a cell that a learned potential had quenched. A defect's structure is a minimum from a search about one site. It needn't be the lowest there, nor its charge the stable one. The cell has one defect for about 100 O, and a uniform background cancels any charge. Its O are matched to the perfect film's by the least movement, which also names any vacant site, and a distance from the defect is from the nearest of that site and its H. r²SCAN and LAK are meta-GGAs, and HSE06 is a screened hybrid. A shift is a core electron's binding energy, as XPS sees it, less its element's mean in the perfect cell. An initial-state shift has no hole, and is that of the depth of r²SCAN's 1s level, for the metals too. A shift with the hole comes from the cost in total energy of taking an electron from one atom's O 1s, In 3d, Ga 2p or Zn 2p shell and out of the cell, while the valence electrons relax, without spin, and the atoms and the other core electrons are held. That cost less the 1s level's depth is set against its mean over eight O, or two atoms of that metal, drawn at random from the perfect cell, and the difference is added to the initial-state shift. A defect's cell is aligned with the perfect one on the levels of the half of the atoms that lie furthest from the defect. The atoms described are any hydroxyl's O, the nearest metal to any H on metal and, where electrons are trapped, the nearby metal or pair of metals whose spheres gain most s electrons in r²SCAN. Beside an H, those must also match the metals that hold the electrons in our DFT code. If that leaves no O or no metal, the most changed one is added, which is that within 4 Å whose 1s level the defect moves most, up or down. In, Ga and Zn count as bonded to O within 2.65, 2.35 and 2.5 Å, and to H within 2.45, 2.2 and 2.25, and H to O within 1.3. An initial-state shift can have the wrong sign beside a defect: in our first 450 or so defects, r²SCAN's hole added 0.4 to 1.0 eV at a hydroxyl, and took 0.3 to 1.0 eV from a metal with trapped electrons, 0.2 ± 0.1 from a hydride's metal and 0.1 ± 0.2 from an O beside a vacancy. Beside a charged defect that was alone, with no free carriers, the shifts would be roughly 0.2 eV higher for each positive charge and lower for each negative one, which can be 100% of them, and that isn't added. The few drawn atoms leave the zero of the shifts with a hole unsure by about 0.04 eV, or 8% of a shift of 0.5 eV. In five defects' cells, a cutoff of 600 eV or four k-points moved r²SCAN's shifts by at most 0.01 eV, or 2% of their mean size. Between gases, such shifts were within about 5% of those of PySCF with all electrons, though each metal had only two or three gases. No larger cell was tried, and no second code has repeated a film. Against hydroxyls' measured O 1s shifts in eight crystalline hydroxides and oxyhydroxides, r²SCAN's were 14% (0.16 eV) off on average, mostly too small, which passes our bar of 25%. LAK's and HSE06's were 12% off. In amorphous InGaZnO₄, ZnGa₂O₄ and ZnAl₂O₄, seven separations of O 1s from a metal's line, less the same in that metal's own oxide, were 92% (0.23 eV) off in r²SCAN, which misses that bar, though the sources themselves scatter by 0.1 to 0.3 eV. The shifts of metal–metal bonds in GaSe and InSe had the right sign and were 33% too small, but are too few for a test. No shift at a vacancy or a hydride was checked."], "members": [{"member": "cell 1, site 115, O 157 (In4)", "note": "Its form leaves a lasting rearrangement of the film.", "r²SCAN": 0.03, "LAK": 0.04, "HSE06": 0.01}, {"member": "cell 1, site 159, O 149 (In3)", "r²SCAN": -0.04, "LAK": -0.04, "HSE06": -0.05}, {"member": "cell 1, site 163, O 114 (In3)", "r²SCAN": 0.13, "LAK": 0.14, "HSE06": 0.12}, {"member": "cell 2, site 110, O 105 (In4)", "r²SCAN": 0.31, "LAK": 0.32, "HSE06": 0.33}, {"member": "cell 2, site 152, O 112 (In3)", "r²SCAN": 0.34, "LAK": 0.33, "HSE06": 0.37}, {"member": "cell 2, site 78, O 147 (In4)", "r²SCAN": 0.43, "LAK": 0.4, "HSE06": 0.45}, {"member": "cell 3, site 100, O 81 (In3)", "r²SCAN": 0.01, "LAK": 0.02, "HSE06": 0.0}, {"member": "cell 3, site 153, O 106 (In3)", "note": "Its form leaves a lasting rearrangement of the film.", "r²SCAN": -0.39, "LAK": -0.4, "HSE06": -0.4}, {"member": "cell 3, site 165, O 98 (In3)", "note": "Its form leaves a lasting rearrangement of the film.", "r²SCAN": -0.28, "LAK": -0.25, "HSE06": -0.27}, {"member": "cell 4, site 116, O 116 (In4)", "note": "Its form leaves a lasting rearrangement of the film. Its form lies over another that a wider search found at its site.", "r²SCAN": -0.07, "LAK": -0.07, "HSE06": -0.07}, {"member": "cell 4, site 143, O 160 (In3)", "r²SCAN": -0.4, "LAK": -0.38, "HSE06": -0.42}, {"member": "cell 4, site 148, O 164 (In4)", "r²SCAN": 0.55, "LAK": 0.58, "HSE06": 0.58}, {"member": "cell 5, site 125, O 155 (In4)", "r²SCAN": -0.16, "LAK": -0.17, "HSE06": -0.17}, {"member": "cell 5, site 153, O 88 (In3)", "r²SCAN": -0.18, "LAK": -0.15, "HSE06": -0.19}, {"member": "cell 5, site 174, O 108 (In4)", "r²SCAN": -0.35, "LAK": -0.35, "HSE06": -0.37}, {"member": "cell 6, site 162, O 100 (In3)", "r²SCAN": -0.04, "LAK": -0.05, "HSE06": -0.05}, {"member": "cell 6, site 176, O 101 (In4)", "r²SCAN": 0.08, "LAK": 0.07, "HSE06": 0.08}, {"member": "cell 6, site 78, O 119 (In4)", "r²SCAN": 0.72, "LAK": 0.75, "HSE06": 0.76}, {"member": "cell 7, site 129, O 116 (In3)", "r²SCAN": 0.04, "LAK": 0.03, "HSE06": 0.03}, {"member": "cell 7, site 78, O 119 (In4)", "r²SCAN": 0.32, "LAK": 0.33, "HSE06": 0.33}, {"member": "cell 7, site 91, O 103 (In4)", "r²SCAN": 0.31, "LAK": 0.32, "HSE06": 0.32}], "agreement": {"margin": 0.05, "all methods": {"on_each_member's_sign": {"agree": 16, "disagree": 0, "too_close_to_tell": 5}, "on_each_pair's_order": {"agree": 188, "disagree": 0, "too_close_to_tell": 22}}, "LAK against r²SCAN": {"on_each_member's_sign": {"agree": 16, "disagree": 0, "too_close_to_tell": 5}, "on_each_pair's_order": {"agree": 188, "disagree": 0, "too_close_to_tell": 22}, "mean_difference": 0.00524, "mean_absolute_difference_as_percent_of_the_mean_size": 5.6, "mean_absolute_difference_in_changes_between_members_as_percent_of_their_mean_size": 5.2}, "HSE06 against r²SCAN": {"on_each_member's_sign": {"agree": 16, "disagree": 0, "too_close_to_tell": 5}, "on_each_pair's_order": {"agree": 189, "disagree": 0, "too_close_to_tell": 21}, "mean_difference": 0.00143, "mean_absolute_difference_as_percent_of_the_mean_size": 6.0, "mean_absolute_difference_in_changes_between_members_as_percent_of_their_mean_size": 5.6}}}, {"quantity": "the O 1s shift of the most changed O within 4 Å at charge −1 (with two electrons trapped on metals), with the hole, in eV", "methods_and_checks": ["Plane-wave PAW DFT in VASP 6.6.1, with the potentials In_d, Ga_d_GW, Zn, O and H, at 450 eV, in a periodic amorphous cell of about 72 metal atoms, made self-consistent at the one k-point (¼, ¼, ¼). Each run begins with a rough one in PBEsol, which in a charged cell gives a BRMIX warning, as it starts from neutral atoms. Every run is a single point at a structure that r²SCAN relaxed in our DFT code, in a cell that a learned potential had quenched. A defect's structure is a minimum from a search about one site. It needn't be the lowest there, nor its charge the stable one. The cell has one defect for about 100 O, and a uniform background cancels any charge. Its O are matched to the perfect film's by the least movement, which also names any vacant site, and a distance from the defect is from the nearest of that site and its H. r²SCAN and LAK are meta-GGAs, and HSE06 is a screened hybrid. A shift is a core electron's binding energy, as XPS sees it, less its element's mean in the perfect cell. An initial-state shift has no hole, and is that of the depth of r²SCAN's 1s level, for the metals too. A shift with the hole comes from the cost in total energy of taking an electron from one atom's O 1s, In 3d, Ga 2p or Zn 2p shell and out of the cell, while the valence electrons relax, without spin, and the atoms and the other core electrons are held. That cost less the 1s level's depth is set against its mean over eight O, or two atoms of that metal, drawn at random from the perfect cell, and the difference is added to the initial-state shift. A defect's cell is aligned with the perfect one on the levels of the half of the atoms that lie furthest from the defect. The atoms described are any hydroxyl's O, the nearest metal to any H on metal and, where electrons are trapped, the nearby metal or pair of metals whose spheres gain most s electrons in r²SCAN. Beside an H, those must also match the metals that hold the electrons in our DFT code. If that leaves no O or no metal, the most changed one is added, which is that within 4 Å whose 1s level the defect moves most, up or down. In, Ga and Zn count as bonded to O within 2.65, 2.35 and 2.5 Å, and to H within 2.45, 2.2 and 2.25, and H to O within 1.3. An initial-state shift can have the wrong sign beside a defect: in our first 450 or so defects, r²SCAN's hole added 0.4 to 1.0 eV at a hydroxyl, and took 0.3 to 1.0 eV from a metal with trapped electrons, 0.2 ± 0.1 from a hydride's metal and 0.1 ± 0.2 from an O beside a vacancy. Beside a charged defect that was alone, with no free carriers, the shifts would be roughly 0.2 eV higher for each positive charge and lower for each negative one, which can be 100% of them, and that isn't added. The few drawn atoms leave the zero of the shifts with a hole unsure by about 0.04 eV, or 8% of a shift of 0.5 eV. In five defects' cells, a cutoff of 600 eV or four k-points moved r²SCAN's shifts by at most 0.01 eV, or 2% of their mean size. Between gases, such shifts were within about 5% of those of PySCF with all electrons, though each metal had only two or three gases. No larger cell was tried, and no second code has repeated a film. Against hydroxyls' measured O 1s shifts in eight crystalline hydroxides and oxyhydroxides, r²SCAN's were 14% (0.16 eV) off on average, mostly too small, which passes our bar of 25%. LAK's and HSE06's were 12% off. In amorphous InGaZnO₄, ZnGa₂O₄ and ZnAl₂O₄, seven separations of O 1s from a metal's line, less the same in that metal's own oxide, were 92% (0.23 eV) off in r²SCAN, which misses that bar, though the sources themselves scatter by 0.1 to 0.3 eV. The shifts of metal–metal bonds in GaSe and InSe had the right sign and were 33% too small, but are too few for a test. No shift at a vacancy or a hydride was checked."], "members": [{"member": "cell 1, site 115, O 174 (In3)", "note": "Its form is shallow in r²SCAN, and may ionise in a larger cell. Its form is of a sort that in HSE06 is almost never as stable as charge +1, except in Ga-rich films with no In. Its form relaxes to another structure in HSE06.", "r²SCAN": -0.53, "LAK": -0.55, "HSE06": -0.54}, {"member": "cell 1, site 159, O 76 (In3)", "note": "Its form lies over another that a wider search found at its site. Its form is of a sort that in HSE06 is almost never as stable as charge +1, except in Ga-rich films with no In.", "r²SCAN": -1.2, "LAK": -1.23, "HSE06": -1.25}, {"member": "cell 1, site 159, from a later search, O 128 (In3)", "note": "Its form is shallow in r²SCAN, and may ionise in a larger cell. Its form is of a sort that in HSE06 is almost never as stable as charge +1, except in Ga-rich films with no In.", "r²SCAN": -0.49, "LAK": -0.5, "HSE06": -0.54}, {"member": "cell 2, site 110, O 96 (In4)", "note": "Its form is shallow in r²SCAN, and may ionise in a larger cell. Its form is of a sort that in HSE06 is almost never as stable as charge +1, except in Ga-rich films with no In.", "r²SCAN": 0.43, "LAK": 0.44, "HSE06": 0.43}, {"member": "cell 2, site 78, O 166 (In4)", "note": "Its form is shallow in r²SCAN, and may ionise in a larger cell. Its form is of a sort that in HSE06 is almost never as stable as charge +1, except in Ga-rich films with no In.", "r²SCAN": -0.29, "LAK": -0.37, "HSE06": -0.34}, {"member": "cell 3, site 165, O 118 (In4)", "note": "Its form is shallow in r²SCAN, and may ionise in a larger cell. Its form leaves a lasting rearrangement of the film. Its form is of a sort that in HSE06 is almost never as stable as charge +1, except in Ga-rich films with no In.", "r²SCAN": -0.39, "LAK": -0.45, "HSE06": -0.43}, {"member": "cell 5, site 125, O 146 (In4)", "note": "Its form is shallow in r²SCAN, and may ionise in a larger cell. Its form leaves a lasting rearrangement of the film. Its form is of a sort that in HSE06 is almost never as stable as charge +1, except in Ga-rich films with no In.", "r²SCAN": -0.25, "LAK": -0.27, "HSE06": -0.28}, {"member": "cell 6, site 162, O 100 (In3)", "note": "Its form is shallow in r²SCAN, and may ionise in a larger cell. Its form lies over another that a wider search found at its site. Its form is of a sort that in HSE06 is almost never as stable as charge +1, except in Ga-rich films with no In.", "r²SCAN": -0.13, "LAK": -0.15, "HSE06": -0.14}, {"member": "cell 7, site 91, O 105 (In3)", "note": "Its form is shallow in r²SCAN, and may ionise in a larger cell. Its form lies over another that a wider search found at its site. Its form is of a sort that in HSE06 is almost never as stable as charge +1, except in Ga-rich films with no In.", "r²SCAN": -0.51, "LAK": -0.51, "HSE06": -0.54}], "agreement": {"margin": 0.05, "all methods": {"on_each_member's_sign": {"agree": 9, "disagree": 0}, "on_each_pair's_order": {"agree": 31, "disagree": 0, "too_close_to_tell": 5}}, "LAK against r²SCAN": {"on_each_member's_sign": {"agree": 9, "disagree": 0}, "on_each_pair's_order": {"agree": 31, "disagree": 0, "too_close_to_tell": 5}, "mean_difference": -0.0256, "mean_absolute_difference_as_percent_of_the_mean_size": 5.9, "mean_absolute_difference_in_changes_between_members_as_percent_of_their_mean_size": 6.9}, "HSE06 against r²SCAN": {"on_each_member's_sign": {"agree": 9, "disagree": 0}, "on_each_pair's_order": {"agree": 32, "disagree": 0, "too_close_to_tell": 4}, "mean_difference": -0.03, "mean_absolute_difference_as_percent_of_the_mean_size": 6.4, "mean_absolute_difference_in_changes_between_members_as_percent_of_their_mean_size": 4.9}}}]}